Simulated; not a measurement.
{"formula": "Ag3AsS4", "space_group": "I-42m", "property": "electric field gradients and quadrupole couplings", "method": {"name": "r²SCAN", "program": "dft", "known_error": "In our tests on 74 crystals, 83 quadrupole couplings of various elements lay typically 10% from the measured ones, and within 25% four times in five, though small ones can be far off."}, "notes": ["The gradients are for atoms at rest. Vzz is the tensor's principal value of largest size. A coupling is the size of eQVzz/h, for the isotope's tabulated quadrupole moment Q (Stone, IAEA, INDC(NDS)-0833, 2021). A site's number counts its element's sites in the structure's order.", "The remaining notes are on the crystal's structure and ground state.", "r²SCAN puts Cu's and Ag's filled d levels too high, so such a compound's gap is typically 0.6 to 1.1 eV too narrow, and can close."], "structure": {"cell": {"a": 5.726, "c": 11.098}, "sites": [["Ag", "2a", 0, 0, 0], ["Ag", "4d", 0, 0.5, 0.25], ["As", "2b", 0, 0, 0.5], ["S", "8i", 0.222, 0.222, 0.3851]], "relaxed_in": "r²SCAN", "starting_structure": "a calculated one from the Open Quantum Materials Database"}, "values": {"sites": {"Ag1": {"Vzz_1e21_V_per_m2": 10.4, "asymmetry": 0.0}, "Ag2": {"Vzz_1e21_V_per_m2": -3.18, "asymmetry": 0.0}, "As": {"Vzz_1e21_V_per_m2": 0.186, "asymmetry": 0.0, "Vzz_axis": "along c", "isotope": "75As", "quadrupole_coupling_size_MHz": 1.4, "highest_NQR_line_MHz": 0.699}, "S": {"Vzz_1e21_V_per_m2": 20.2, "asymmetry": 0.03, "isotope": "33S", "quadrupole_coupling_size_MHz": 33.9, "highest_NQR_line_MHz": 17.0}}}, "ground_state": {"method": "r²SCAN", "program": "dft", "energy_above_hull_meV_per_atom": 10, "magnetic_order": "none"}, "notes_on_the_results": {"notes": ["By Löwdin's projections, As's p orbital along the axis of Vzz holds 0.90 electrons, and the two across it 0.90 each on average. These counts move charge from anions to cations, so they compare only between sites with like neighbours, and to about 0.03 electron. In our tests an imbalance of under 0.2 electron followed the gradient poorly.", "The remaining notes are on the crystal's structure and ground state.", "The crystal lies 10 meV per atom above another structure of this formula, a measured one (COD 1509825) in space group Pmn2_1."]}, "run_times": {"this_property": ["r²SCAN single point with electric field gradients (8 atoms, 200 k-points): 8 s on 4 vCPUs (AMD EPYC).", "r²SCAN single point (8 atoms, 200 k-points): 10 s on 4 vCPUs (AMD EPYC).", "Together these used 72 vCPU-seconds."]}}